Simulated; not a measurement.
{"formula": "MgZn3Se4", "space_group": "P-43m", "property": "point defect", "of": {"defect": "Zn vacancy"}, "method": {"name": "HSE06 supercell at one k-point, with the atoms relaxed from where r²SCAN left them after a search in PBEsol, and corrected for its size, with r²SCAN's changes of energy in a larger supercell of 96 atoms", "program": "VASP 6.6.1, with our DFT code for the band gap and the permittivities, and pydefect 0.10.1 for the correction", "known_error": "This sort of defect wasn't checked systematically, but donors' levels deeper than 0.1 eV were 0.3 eV from measured ones on average, and anion vacancies' 0.5 eV; it binds localised holes less deeply than our study in r²SCAN, by up to 2 eV in the widest gaps; those tests had no larger supercell and no relaxation in the hybrid."}, "notes": ["The remaining notes are on the crystal's structure and ground state.", "The gap in r²SCAN is typically 20 to 30% too narrow, by our tests."], "caution": "Some of these results are doubtful; see the notes after them.", "structure": {"cell": {"a": 5.738}, "sites": [["Mg", "1a", 0, 0, 0], ["Zn", "3c", 0, 0.5, 0.5], ["Se", "4e", 0.2562, 0.2562, 0.2562]], "relaxed_in": "r²SCAN", "starting_structure": "an ordered model of a disordered alloy, made by putting other elements into a structure from the Materials Project or the Crystallography Open Database and relaxing it with the learned potential PET-OMat"}, "values": {"stable_charges": null, "transition_levels": null}, "ground_state": {"method": "r²SCAN", "program": "our DFT code", "energy_above_hull_meV_per_atom": 14, "magnetic_order": "none"}, "notes_on_the_results": {"notes": ["Charges from +4 to −2 were calculated, in a supercell of 48 atoms whose images lie 9.9 Å apart. There, at one mean-value k-point, away from Γ, VASP relaxed 35 defect structures with PBEsol, and then, with r²SCAN, the best at each charge that the defect held. A relaxation stops, often at its first step in the second functional, once it is predicted to gain under 4 meV more in the first or 8 meV in the second, and that gain is counted. One that runs out of steps may have up to 50 meV left. The size correction (after Kumagai and Oba) uses a static permittivity of 8.8.", "VASP then relaxed the perfect cell and eight of the defect's structures in HSE06, on the same lattice. The perfect cell's atoms moved by up to 0.01 Å, which gained 0.00 eV, and the defect's structures were given the same moves beforehand. The valence-band top is the perfect cell's highest level, moved by r²SCAN's step from its k-point to the true top, and the gap of 2.6 eV is HSE06's by our DFT code.", "With r²SCAN, VASP also relaxed the states that are stable or nearly so in a larger supercell, of 96 atoms whose images lie 14.1 Å apart, and corrected them likewise. That changed their energies by −0.06 eV at +2, −0.02 eV at −1 and −0.03 eV at −2. HSE06 wasn't run in that cell, and its energies at those charges are given the same changes.", "Its levels in HSE06 aren't settled, since not every run finished soundly.", "Counting from the valence-band top, the study from r²SCAN's energies, in the same gap, has (+2/−1) unsettled at 0.42 eV; (−1/−2) at 1.26 eV. That study's energy at a charge of −1 isn't plain r²SCAN's, whose self-interaction tends to spread a carrier. The trapped hole's energy is taken from its orbital, as calculated in the same structure without that carrier. Not all of that study's levels are settled.", "These further numbers aren't settled. A state at a charge of 0 isn't counted, since a carrier is held only weakly or loosely, and a distortion that wasn't calculated might trap it. If it is counted, then by HSE06's own states, at +4, +3, +2, +1, 0, −1 and −2, (+2/−1) lies 0.65 eV above the valence-band top, (−1/−2) lies 0.95 eV above the valence-band top and the uncounted state at a charge of 0 misses being stable by 0.13 eV.", "Another form of this crystal is 2 meV per atom lower, so this one may be unstable to a distortion that this supercell can't hold."]}, "run_times": {"this_property": ["Our DFT code, r²SCAN single point (8 atoms, 54 k-points): 3 s on 4 vCPUs (AMD EPYC 9R45).", "Our DFT code, HSE06 single point (8 atoms, 54 k-points): 18 s on 16 vCPUs (AMD EPYC).", "Our DFT code, r²SCAN single point with band energies (8 atoms, 5×5×5 k-mesh, bands at 4 k-points): 8 s on 4 vCPUs (AMD EPYC).", "Our DFT code, r²SCAN DFPT Γ-point phonons, permittivity and Born charges with their ground state (8 atoms, 5×5×5 k-mesh, further k-points of its own for the field's response): 76 s on 4 vCPUs (Intel Xeon 6975P-C).", "pydefect, finite-size charge corrections, 52 runs: 2 to 3 s each on 4 vCPUs, summing to 2.0 min.", "Its runs, timed or not, include those on the perfect crystal, and the semilocal search for the defect's structures."]}}